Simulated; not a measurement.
{"formula": "Ba6PdAs2", "space_group": "C2/m", "property": "Bader charges", "method": {"name": "r²SCAN+rVV10, with Bader's analysis of the density", "program": "our DFT code", "known_error": "In our tests on over 100 crystals, our DFT code's and VASP's mean charges of an element differed by 0.01 e in the median, and by about 0.3 e at most, in perchlorates, where our DFT code's match a calculation with all the electrons."}, "notes": ["Sites are numbered by element in the order of the structure's list, and are given only where an element's atoms differ by 0.05 e or more.", "A Bader charge is not an oxidation state: in a salt it's usually smaller, and in an alloy it also counts how the atoms share the space.", "Our own script averages the atoms' charges, and gives any maximum of the density on a bond between two like atoms of a non-metal or metalloid to those atoms."], "caution": "Some of these results are doubtful; see the notes after them.", "values": {"mean_charges_e": null}, "structure": {"cell": {"a": 20.603, "b": 4.694, "c": 9.373, "beta": 103.09}, "sites": [["Ba", "4i", 0.1579, 0, 0.0917], ["Ba", "4i", 0.1717, 0, 0.5719], ["Ba", "4i", 0.4924, 0, 0.7621], ["Pd", "2a", 0, 0, 0], ["As", "4i", 0.333, 0, 0.6692]], "relaxed_in": "r²SCAN+rVV10", "starting_structure": "a calculated one from the Alexandria database"}, "ground_state": {"method": "r²SCAN+rVV10", "program": "our DFT code", "energy_above_hull_meV_per_atom": 69, "magnetic_order": "ferromagnetic", "kind_of_order_is_decided_in_this_method": false}, "notes_on_the_results": {"notes": ["A run for this analysis departs from the ground state's: a moment differs by 0.94 μB. So one of the two isn't converged, or they are in different states. For that reason its figures, which follow, don't count as the crystal's values.", "Bader charges, in e, as each element's mean: Ba +0.90, Pd −1.64 and As −1.89.", "Where an element's atoms differ, their charges by site are: Ba1 +0.89, Ba2 +1.05 and Ba3 +0.77.", "The atoms' regions have mean volumes, in Å³, of: Ba 49.7, Pd 46.9 and As 48.3.", "The remaining notes are on the crystal's structure and ground state.", "The magnetic order is undecided, since a rougher run with opposed spins, which are slight within the atomic spheres, ended near or below parallel spins and wasn't followed up. DFT often gives a metal weak moments that the real one lacks, so this one's may not be real."]}, "run_times": {"this_property": ["Our DFT code, r²SCAN+rVV10 single point with Bader charges, 2 runs (9 atoms, 240 k-points, spin-polarised): 3.6 to 4.1 min each on 16 vCPUs."]}}